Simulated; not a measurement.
{"formula": "ScHf3N", "space_group": "Pmn2_1", "property": "core-level shift in X-ray photoemission", "of": {"line": "Hf 4f", "reference": "hafnium, in space group 194"}, "method": {"name": "r²SCAN without spin–orbit coupling, with a core electron lifted to the Fermi level on one atom in a supercell of 40 atoms, and the valence electrons relaxed (ΔSCF). Our own script subtracts the reference crystal's result", "program": "VASP 6.6.1", "known_error": "In our tests on 43 lines of metals it missed the measured shifts by 0.3 eV on average, and Pd's and Pt's in intermetallics were about 0.6 too high."}, "notes": ["The sites of Hf are numbered as the structure lists them, and a value without a site is the mean over its atoms.", "A positive shift is a higher binding energy than the reference's. The initial-state part is from the level's depth in the ground state, and the screening part is positive where the hole is screened less well than in the reference. Satellites, vibrations and surfaces are left out.", "The level's depth is from the crystal's own cell, and the screening part from two runs of the supercell with the same settings, with the hole and without. There the hole's atom is a species of its own, and the others may have softer PAW files.", "The reference was calculated at its measured structure."], "values": {"binding_energy_from_the_fermi_level_eV": 13.95, "binding_energy_shift_eV": -0.25, "initial_state_part_eV": -0.33, "screening_part_eV": 0.08, "binding_energy_from_the_fermi_level_by_site_eV": {"Hf1": 14.02, "Hf2": 13.92}, "binding_energy_shift_by_site_eV": {"Hf1": -0.18, "Hf2": -0.28}, "initial_state_part_by_site_eV": {"Hf1": -0.2, "Hf2": -0.4}, "screening_part_by_site_eV": {"Hf1": 0.01, "Hf2": 0.11}, "counted_from": "the Fermi level", "reference_counted_from": "the Fermi level"}, "structure": {"cell": {"a": 6.445, "b": 5.637, "c": 5.139}, "sites": [["Sc", "2a", 0, 0.1745, 0], ["Hf", "2a", 0, 0.8295, 0.5007], ["Hf", "4b", 0.2487, 0.3516, 0.5099], ["N", "2a", 0, 0.5098, 0.7538]], "relaxed_in": "r²SCAN", "starting_structure": "a calculated one from the Alexandria database"}, "ground_state": {"method": "r²SCAN", "program": "our DFT code", "energy_above_hull_meV_per_atom": 73, "magnetic_order": "none"}, "run_times": {"this_property": ["VASP, r²SCAN ground state with its core levels, 2 runs: 29 s (2 atoms, 5,733 k-points) and 3.4 min (10 atoms, 490 k-points) on 16 vCPUs (AMD EPYC).", "VASP, r²SCAN ΔSCF core-level binding energy from a ground state and a core-hole run, 3 runs: from 8.0 min (36 atoms, 48 k-points) to 27 min (40 atoms, 32 k-points) on 16 vCPUs, summing to 51 min.", "Together these used 15 vCPU-hours.", "Its runs, timed or not, include those on its reference."]}}